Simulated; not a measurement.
{"title": "A matched pair for the selective deposition of Co: CoCp₂, with no inhibitor, on Cu(111) and on Al₂O₃", "precursor": "CoCp₂ [bis(cyclopentadienyl)cobalt]", "co-reactant": "H₂ [hydrogen]", "series": ["Selective deposition: each precursor, with no inhibitor, on two surfaces. The first is bare Cu(111), and the second is amorphous Al₂O₃ with 7.2 OH per nm²", "Selective deposition: CoCp₂ [bis(cyclopentadienyl)cobalt], with no inhibitor, on two surfaces. The first is bare Cu(111), and the second is each member in turn"], "method": "Plane-wave PAW DFT, on periodic slabs. Learned potentials quenched any glass and proposed the poses and paths, and r²SCAN+rVV10 refined the lowest, so it gives the structures, bond lengths and charges. The other functionals' energies are single points on those structures, with hybrids only where the slab has a gap. A lower pose or path may exist, and only a few sorts of first reaction were searched.", "known_errors": "Such calculations failed our test of whether they predict a measured selectivity. A kinetic rule, which we fixed beforehand, turned their energies into a call of growth on one surface, on the other, or with no selectivity. It was right for 22 of 50 published cases (44%), where always saying “no selectivity” is right for 25. Of the 25 selective cases it got 6 and had 3 backwards, and it called 9 of the other 25 selective. Where all the functionals agreed it was right for 19 of 38. On 24 further cases it got 11, as does that same guess. This tests the slabs, the energies and that rule together, and says nothing of any one energy's accuracy. The simpler comparisons of rates that are given here weren't tested themselves, and neither they nor the methods' agreement should be read as a forecast of whether or where a film grows. Each surface is one small, ideal patch, which is taken to stay as it is. A rate is that of the most reactive site that was found, however scarce, so a face with few such sites can seem as reactive as one with many. Steps, grain boundaries, dirt, later reactions, the precursor's decomposition in the gas and the growth of nuclei are left out, so a ratio of first steps' rates isn't a film's selectivity. This method's transition states missed our check against measurements: r²SCAN+rVV10 put 18 of 19, mostly of small molecules on silicon and metals, lower against the gas than experiments do, and was off by 0.38 eV on average (76% of their mean size, or 3.7 decades in a rate at 250 °C), and rev-vdW-DF2 by 0.30 eV (59%). A second check judged r²SCAN+rVV10's mean errors by pass marks that we fixed beforehand. Its measurements are mostly of small molecules, and its desorptions mostly of weakly bound ones, near 200 K. The 55 free-energy barriers to desorption from metals were 22% off, mostly too high, which passes, but is no better than guessing one value for all (rev-vdW-DF2 was 30% off, mostly too low, and misses). Without Au and Ag r²SCAN+rVV10's error is 32%, which would miss. The 31 on bare oxides and graphite were 18% off, which passes (rev-vdW-DF2 was 29% off, and misses). The 20 prefactors of desorption were 1.5 decades off, mostly too high, which only just passes, but is no better than guessing one value for all. The 16 free-energy barriers to a first reaction on metals were 26% off, mostly too low, which misses (rev-vdW-DF2 was 26% off, mostly too low, and misses). The 14 free-energy barriers to a layer's decomposition on metals were 51% off, mostly too high, which misses, and is no better than guessing one value for all (rev-vdW-DF2 was 50% off, and misses). The worst was four times too high, in a perfect layer that left its fragments no free site, and 3 more layers gave no value. The 10 chances that a precursor reacts at a collision were 4.2 decades off, too high in 8, which misses, and is no better than guessing one value for all (rev-vdW-DF2 was 4.0 decades off, too high in 8, and misses). About half of those references are our estimates from the dose that saturates a face, whereas the calculation is for its best site. The 12 chances that H₂ or CH₄ reacts at a collision with a metal were 1.6 decades off, too high in 12, which passes (rev-vdW-DF2 was 1.0 decades off, too high in 10, and passes). The 43 full layers' densities were 27% off, which misses. On metals the outcome was right for 42 of 43 molecules that react on heating, and 18 of 27 that leave whole, which misses. Another 5 of its slowest cases hadn't ended. No rate was checked for a precursor of Mo, Ru or Hf, on a native oxide, or for any precursor on a layer. The Al₂O₃ slab isn't in its lowest form. The values here count from the slab as it was prepared, unless they say otherwise.", "definitions": "Energies are electronic ones, in eV, with no zero-point term. A binding energy, a top and a reaction energy count from the surface and the molecule apart, and are negative where they lie lower. A reaction's top is its highest saddle, or what stands in for one, and its products may lie higher still. Its barrier is that top above the whole molecule's bound state, as it's given. No barrier was searched between that state and the gas or a path's start, so the desorption barrier is taken as the binding's size. A reaction's values are those of the site where its path was followed, and its product may lie lower at another. A table of the fastest reaction's rates takes each method's own fastest at each temperature. A star marks what is bound to the surface, and ·H a molecule or ligand that has taken up a hydrogen.", "rates": {"about": "Rates are by transition-state theory, from each named method's energies on r²SCAN+rVV10's structures, with a value for each temperature. The spread is the range of the methods' logarithms. rev-vdW-DF2 and optB88-vdW are close kin, so their agreement shows little. Gases are ideal, with their translation, rigid rotation, symmetry number and spin. Calculated vibrations are r²SCAN+rVV10's harmonic ones, of the whole molecule and of the surface's light atoms that it engages. A small imaginary one counts as real, and any under 50 cm⁻¹ is raised to that. Estimated vibrations come from a rule of ours, which turns a gas's rigid motions into soft vibrations and is fitted to calculated ones, so their prefactors are only typical ones. On 919 calculated states, most of them outside that fit, it misses the free energy's thermal part by 12% on average (about 13-fold in a rate at 280 °C), and by far more with bulky ligands, so it's shifted to match a like calculated state where there is one. Where H₂ meets a precursor's fragment, the estimate for a top or an added product is instead the median of the like calculated ones, which misses those by 7% on average. Every site is taken to cover 0.2 nm², to match the calculated one, to ignore its neighbours and to trap each molecule that strikes it while it's empty. Desorption follows from that by detailed balance. “At once” marks a constant over kT/h, about 10¹³ s⁻¹, where this theory fails and no spread is given. A reaction's rate is how fast an unreacted site is converted for good, if that were its only reaction. A product can fall back until its by-product leaves, or until a further step uses it up, which is assumed to take a second. Only the time that a site spends unreacted is counted, so a rate can exceed that step's. An H atom that splits off an arriving molecule on a metal is assumed not to return. The rate includes the wait for a molecule, so it can't exceed the collisions, and methods that all reach that limit may still differ on the barrier. Tunnelling, other conformers and a weakly bound molecule's free gliding are left out, so the spread isn't the whole error. These are single steps on an ideal face, and not rates of growth.", "celsius": [150, 250, 350], "pressures_Pa": {"precursor": 10, "co-reactant": 100}}, "surfaces": {"Cu(111)": {"is": "bare Cu(111)", "work_function_eV": {"r²SCAN+rVV10": 4.93}}, "Al₂O₃": {"is": "amorphous Al₂O₃ with 7.2 OH per nm²", "note": "This is one patch of 1.1 nm² of one glass, whose sites differ from each other and from other patches'.", "slab's_band_edges_from_the_vacuum_eV": {"r²SCAN+rVV10": {"highest_filled": -6.72, "lowest_empty": -2.14}, "HSE06-D3(BJ)": {"highest_filled": -7.6, "lowest_empty": -1.92}}}}, "precursor_on_the_clean_surfaces": {"Cu(111)": {"cell": "0.88 nm², 64 atoms before the gas, 4×4 k-points and 510 eV", "whole_molecule": {"held_by": "no bond or hydrogen bond, going by distances", "shortest_distances_Å": {"its C to the face's Cu": 2.84}, "bader_charge_of_the_bound_molecule_e": 0.29, "binding_energy_eV": {"r²SCAN+rVV10": -1.14, "rev-vdW-DF2": -1.07, "optB88-vdW": -1.14, "spread": "0.07 eV (6%)"}, "vibrations": "calculated", "desorption": {"log10_prefactor_per_second_at_250_C": 17.0, "log10_rate_constant_per_second": {"r²SCAN+rVV10": [4.9, 7.2, 8.8], "rev-vdW-DF2": [5.7, 7.9, 9.3], "optB88-vdW": [4.9, 7.2, 8.8], "spread": [0.8, 0.7, 0.5]}}}, "fastest_reaction_by_r²SCAN+rVV10_at_250_C": {"equation": "CoCp₂ → C₁₀H₉Co* + H*, by C–H scission", "doubts": ["Some of these results are doubtful; see the notes after them."], "sort": "scission of one of its C–H bonds", "lengths_at_its_top_Å": {"C–H, parting": 1.6}, "bader_charge_of_the_gas's_atoms_at_its_end_e": -0.29, "barrier_eV": {"r²SCAN+rVV10": 1.01, "rev-vdW-DF2": 1.07, "optB88-vdW": 1.15, "spread": "0.14 eV (14%)"}, "top_eV": {"r²SCAN+rVV10": -0.13, "rev-vdW-DF2": 0.0, "optB88-vdW": 0.01, "spread": "0.14 eV (108%)"}, "reaction_energy_eV": {"r²SCAN+rVV10": -1.13, "rev-vdW-DF2": -0.85, "optB88-vdW": -0.84, "spread": "0.29 eV (26%)"}, "vibrations": "calculated", "log10_prefactor_per_second_at_250_C": 11.8, "notes_on_the_results": {"doubts": ["By r²SCAN+rVV10 at 250 °C its H could return within a second, so its rate holds only if that H is carried off.", "Its reaction energy is that of a lower form of the product, to which no way was calculated."]}}, "log10_rate_of_the_fastest_reaction_per_site_per_second": {"r²SCAN+rVV10": [0.8, 0.5, 0.2], "rev-vdW-DF2": [-0.6, -0.7, -0.8], "optB88-vdW": [-0.8, -0.8, -0.9], "spread": [1.6, 1.3, 1.1]}, "other_reactions": [{"equation": "CoCp₂ → Co(C₅H₅)* + C₅H₅*", "doubts": ["Some of these results are doubtful; see the notes after them."], "r²SCAN+rVV10": {"top_eV": 0.15, "reaction_energy_eV": -1.71}, "notes_on_the_results": {"doubts": ["Its saddle is DFT's version of a proposed path's top, and wasn't joined to the reactants and the product, so a higher one may lie on the way.", "On its path the molecule comes near its periodic image, so the values include that contact."]}}, {"equation": "CoCp₂ → CoC₅H₅* + C₅H₅*", "no_result": "DFT followed it, but its top, its product or its rate was unsound, so its values are left out. As calculated it wasn't clearly faster than those that are given, though it might be."}]}, "Al₂O₃": {"cell": "1.11 nm², 111 atoms before the gas, 1×1 k-points and 540 eV", "whole_molecule": {"held_by": "no bond or hydrogen bond, going by distances", "shortest_distances_Å": {"its H to the face's Al": 3.01}, "bader_charge_of_the_bound_molecule_e": 0.02, "binding_energy_eV": {"r²SCAN+rVV10": -0.88, "rev-vdW-DF2": -0.78, "optB88-vdW": -1.02, "HSE06-D3(BJ)": -0.94, "spread": "0.24 eV (27%)"}, "vibrations": "calculated", "desorption": {"log10_prefactor_per_second_at_250_C": 16.9, "log10_rate_constant_per_second": {"r²SCAN+rVV10": [7.9, 9.6, 10.8], "rev-vdW-DF2": [9.1, 10.6, 11.6], "optB88-vdW": [6.2, 8.3, 9.6], "HSE06-D3(BJ)": [7.1, 9.0, 10.2], "spread": [2.9, 2.3, 2.0]}}}, "fastest_reaction_by_r²SCAN+rVV10_at_250_C": {"equation": "O–H* + CoCp₂ → O–Co(C₅H₅)* + CpH", "doubts": ["Some of these results are doubtful; see the notes after them."], "sort": "exchange of its C₅H₅ with the face's O–H", "lengths_at_its_top_Å": {"O–H, parting": 0.96, "H–C, forming": 2.98, "Co–O, forming": 2.48}, "barrier_eV": {"r²SCAN+rVV10": 1.23, "rev-vdW-DF2": 1.34, "optB88-vdW": 1.3, "HSE06-D3(BJ)": 1.29, "spread": "0.11 eV (9%)"}, "top_eV": {"r²SCAN+rVV10": 0.36, "rev-vdW-DF2": 0.57, "optB88-vdW": 0.28, "HSE06-D3(BJ)": 0.35, "spread": "0.29 eV (81%)"}, "reaction_energy_with_the_by_product_in_the_gas_eV": {"r²SCAN+rVV10": 0.87, "rev-vdW-DF2": 1.44, "optB88-vdW": 1.11, "HSE06-D3(BJ)": 0.23, "spread": "1.21 eV (139%)"}, "desorption_barrier_of_the_by_product_eV": {"r²SCAN+rVV10": 0.92, "rev-vdW-DF2": 1.32, "optB88-vdW": 1.32, "HSE06-D3(BJ)": 0.18, "spread": "1.14 eV (124%)"}, "vibrations": "calculated", "log10_prefactor_per_second_at_250_C": 12.6, "notes_on_the_results": {"doubts": ["The total spin changes on its way, and that crossing wasn't calculated."]}}, "log10_rate_of_the_fastest_reaction_per_site_per_second": {"r²SCAN+rVV10": [-6.4, -4.8, -3.9], "rev-vdW-DF2": [-13.1, -9.9, -7.7], "optB88-vdW": [-9.1, -6.6, -5.0], "HSE06-D3(BJ)": [-5.5, -4.5, -3.8], "spread": [7.6, 5.4, 3.9]}}}, "co_reactant_on_the_clean_surface": {"Cu(111)": {"cell": "0.88 nm², 64 atoms before the gas, 4×4 k-points and 510 eV", "whole_molecule": {"held_by": "no bond or hydrogen bond, going by distances", "shortest_distances_Å": {"its H to the face's Cu": 2.99}, "bader_charge_of_the_bound_molecule_e": -0.01, "binding_energy_eV": {"r²SCAN+rVV10": -0.04, "rev-vdW-DF2": -0.04, "optB88-vdW": -0.06, "spread": "0.02 eV"}, "vibrations": "calculated", "desorption": {"log10_prefactor_per_second_at_250_C": 11.4, "log10_rate_constant_per_second": {"r²SCAN+rVV10": [11.9, 11.8, 11.7], "rev-vdW-DF2": [12.0, 11.9, 11.8], "optB88-vdW": [11.8, 11.7, 11.6], "spread": [0.2, 0.2, 0.2]}}}, "fastest_reaction_by_r²SCAN+rVV10_at_250_C": {"equation": "H₂ → H* + H*", "doubts": ["Some of these results are doubtful; see the notes after them."], "sort": "scission of its H–H bond", "lengths_at_its_top_Å": {"H–H, parting": 0.91}, "bader_charge_of_the_gas's_atoms_at_its_end_e": -0.6, "barrier_eV": {"r²SCAN+rVV10": 0.37, "rev-vdW-DF2": 0.57, "optB88-vdW": 0.68, "spread": "0.31 eV (84%)"}, "top_eV": {"r²SCAN+rVV10": 0.33, "rev-vdW-DF2": 0.53, "optB88-vdW": 0.62, "spread": "0.29 eV (88%)"}, "reaction_energy_eV": {"r²SCAN+rVV10": -0.73, "rev-vdW-DF2": -0.38, "optB88-vdW": -0.28, "spread": "0.45 eV (62%)"}, "vibrations": "calculated", "log10_prefactor_per_second_at_250_C": 9.6, "notes_on_the_results": {"doubts": ["By r²SCAN+rVV10 at 250 °C its H could return within a second, so its rate holds only if that H is carried off.", "Its reaction energy is that of a lower form of the product, to which no way was calculated."]}}, "log10_rate_of_the_fastest_reaction_per_site_per_second": {"r²SCAN+rVV10": [0.7, 1.4, 1.8], "rev-vdW-DF2": [-1.7, -0.6, 0.2], "optB88-vdW": [-2.8, -1.5, -0.6], "spread": [3.5, 2.9, 2.4]}}}, "co_reactant_on_what_the_precursor_leaves_at_250_C": {"Al₂O₃": {"the_fragment": "It's the product of O–H* + CoCp₂ → O–Co(C₅H₅)* + CpH. The fragment is taken as given. By r²SCAN+rVV10 at 250 °C and 10 Pa it forms at 10^-4.8 s⁻¹ for each site. That first reaction has doubts of its own. An atom that is called the face's may be the fragment's.", "cell": "1.11 nm², 121 atoms before the gas, 1×1 k-points and 540 eV", "doubts": ["Some of these results are doubtful; see the notes after them."], "whole_molecule": {"held_by": "2 bonds between its H and the face's Co", "shortest_distances_Å": {"its H to the face's Co": 1.59}, "its_most_stretched_bond": "H–H, by 16%", "bader_charge_of_the_bound_molecule_e": -0.01, "binding_energy_eV": {"r²SCAN+rVV10": -0.2, "rev-vdW-DF2": -0.14, "optB88-vdW": -0.11, "HSE06-D3(BJ)": 0.0, "ωB97M-V": 0.02, "spread": "0.22 eV (110%)"}, "vibrations": "calculated", "desorption": {"log10_rate_constant_per_second": {"r²SCAN+rVV10": ["at once", "at once", "at once"], "rev-vdW-DF2": ["at once", "at once", "at once"], "optB88-vdW": ["at once", "at once", "at once"], "HSE06-D3(BJ)": ["at once", "at once", "at once"], "ωB97M-V": ["at once", "at once", "at once"]}}}, "fastest_reaction_by_r²SCAN+rVV10_at_250_C": {"equation": "Co(C₅H₅)* + H₂ → CoH* + CpH", "doubts": ["Some of these results are doubtful; see the notes after them."], "sort": "transfer of its hydrogen to the fragment's C₅H₅", "lengths_at_its_top_Å": {"H–H, parting": 1.92, "H–C, forming": 1.5, "Co–H, forming": 1.47}, "barrier_eV": {"r²SCAN+rVV10": 0.82, "rev-vdW-DF2": 0.24, "optB88-vdW": 0.33, "HSE06-D3(BJ)": 1.33, "ωB97M-V": 1.36, "spread": "1.12 eV (137%)"}, "reaction_energy_with_the_by_product_in_the_gas_eV": {"r²SCAN+rVV10": 1.04, "rev-vdW-DF2": 1.12, "optB88-vdW": 1.2, "HSE06-D3(BJ)": 0.95, "ωB97M-V": 0.88, "spread": "0.32 eV (31%)"}, "desorption_barrier_of_the_by_product_eV": {"r²SCAN+rVV10": 0.56, "rev-vdW-DF2": 1.08, "optB88-vdW": 1.1, "HSE06-D3(BJ)": -0.1, "ωB97M-V": -0.18, "spread": "1.28 eV (229%)"}, "vibrations": "calculated", "log10_prefactor_per_second_at_250_C": 12.1, "notes_on_the_results": {"doubts": ["The total spin changes on its way, and that crossing wasn't calculated.", "Bonds changed as its surface was relaxed, so that may differ from its description."]}}, "log10_rate_of_the_fastest_reaction_per_site_per_second": {"r²SCAN+rVV10": [-5.6, -3.9, -2.9], "rev-vdW-DF2": [-5.8, -3.2, -1.5], "optB88-vdW": [-6.6, -3.9, -2.1], "HSE06-D3(BJ)": [-13.8, -10.7, -8.6], "ωB97M-V": [-14.5, -11.2, -9.0], "spread": [8.9, 8.0, 7.5]}, "other_reactions": [{"equation": "Co(C₅H₅)* + H₂ → CoH(C₅H₅)* + H*, with that H on an atom that held the fragment", "doubts": ["Some of these results are doubtful; see the notes after them."], "notes_on_the_results": {"doubts": ["At 250 °C its product mostly falls back.", "Its product is only a shoulder just past the saddle, and no settled form of it was found."]}}], "notes_on_the_results": {"doubts": ["The face has rearranged under the bound molecule, in that 1 of its Co–O bonds parted. The binding includes that, and no barrier to it was searched for."]}}}, "comparison": {"about": "These are calculated steps on ideal slabs, and no forecast of whether or where a film grows, even where the methods agree. A rule that we built on such steps called 22 of 50 published cases of selective deposition rightly (44%), where always saying “no selectivity” gets 25. What follows comes from the same states as the rates above. The precursor's uptake is how often an empty site gains it for at least a second. Where the bound molecule stays that long, every collision is assumed to count, less any that a calculated saddle before that state turns back. Otherwise it's the collisions times the chance of its likeliest reaction that leaves its central atom there. It has a range where a product can fall back or carry that atom off, or where the whole molecule, if it ignored its neighbours, would fill most sites but leaves within a second, as the further step that uses that state up takes a second or no time. Where r²SCAN+rVV10 has a by-product leave within that second, its calculated exit is the further step, and gives no range.", "log10_of_the_precursor's_uptake_on_Cu(111)_over_that_on_Al₂O₃": {"r²SCAN+rVV10": [7.3, 5.3, 4.2], "rev-vdW-DF2": [12.6, 9.2, 6.9], "optB88-vdW": [8.4, 5.8, 4.1], "spread": [5.3, 3.9, 2.8]}, "at_250_C": "By r²SCAN+rVV10, on Cu(111) the precursor is taken up by reacting (CoCp₂ → C₁₀H₉Co* + H*, by C–H scission), at about 10^1 s⁻¹. On Cu(111) that holds only if the H that it loses doesn't return. On Al₂O₃ the precursor is taken up by reacting (O–H* + CoCp₂ → O–Co(C₅H₅)* + CpH), at about 10^-5 s⁻¹. Its calculated uptake is at least tenfold faster on Cu(111) by all 3 methods."}, "run_times": {"about": "Measured hours of all the calculations that this pair draws on, most of which other records share. A card is a GPU.", "programs": ["dft", "dft", "PET-MAD-S 1.6.0", "simple-dftd3 1.7"], "r²SCAN+rVV10": {"core_hours": 1581.39, "card_hours": 0.27}, "rev-vdW-DF2": {"core_hours": 48.5}, "optB88-vdW": {"core_hours": 46.69}, "HSE06-D3(BJ)": {"core_hours": 46.99}, "ωB97M-V": {"core_hours": 72.26}, "searches, and other runs": {"core_hours": 316.1, "card_hours": 0.19}}}